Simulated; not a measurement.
{"formula": "Hg3OCl4", "space_group": "P2_13", "property": "spin–orbit splittings at the band edges", "method": {"name": "r²SCAN with spin–orbit coupling", "program": "dft", "known_error": "In our tests on 11 semiconductors with no atom heavier than tellurium, r²SCAN's split-off energies were typically 5% under the measured ones (in Carrier and Wei, arXiv:cond-mat/0403409), while its gaps are usually too narrow, and its spin splittings have had only one test against measurement (Sakano et al., arXiv:1205.3005)."}, "notes": ["The bands, and so the gap, were made self-consistent with spin–orbit coupling, with no atom moved.", "Coordinates of k are in the reciprocal axes of the conventional cell.", "The remaining notes are on the crystal's structure and ground state.", "The gap of a halide in r²SCAN is typically 25 to 35% too narrow, by our tests."], "structure": {"cell": {"a": 9.316}, "sites": [["Hg", "12b", 0.0174, 0.268, 0.4288], ["O", "4a", 0.9296, 0.9296, 0.9296], ["Cl", "4a", 0.321, 0.321, 0.321], ["Cl", "12b", 0.0565, 0.5861, 0.2236]], "relaxed_in": "r²SCAN", "starting_structure": "a measured one from the Crystallography Open Database"}, "values": {"r²SCAN_gap_without_the_coupling_eV": 1.93, "r²SCAN_gap_with_the_coupling_eV": 1.86, "valence_top_at": "near k = (0.46, 0, 0)", "conduction_bottom_at": "Γ", "valence_spin_splitting_meV": 7, "valence_spin_splitting_coefficient_α_eV_Å": 0.13, "conduction_spin_splitting_meV": 0, "conduction_spin_splitting_coefficient_α_eV_Å": "under 0.05"}, "ground_state": {"method": "r²SCAN", "program": "dft", "energy_above_hull_meV_per_atom": 0, "magnetic_order": "none"}, "notes_on_the_results": {"notes": ["Without the coupling, neither edge is a threefold level that lies clear of the other bands, so no split-off energy is given.", "Spins at the valence edge: the band's two branches lie 7.1 meV apart. The edge lies 0.028 Å⁻¹ from X, where time reversal makes them meet, and under 1 meV higher than the band there. Near X they part by 2αk, with a linear coefficient α of 0.13 eV Å along [1 0 0] and next to nothing across it. The spins keep mostly to one axis, along [1 0 0]. Their component along it makes up 100% of their squared length, with each direction of k weighted by its splitting squared. The points that are equivalent to it, or nearly, have other axes, and over them all the share is 33%. Rashba's pattern makes up 0% of the spins' squared length, with the same weights.", "Spins at the conduction edge: the band's two branches lie within 1 meV of each other. Near Γ they have no splitting that is linear in k, or one with a coefficient under 0.05 eV Å. The fit gives about 0.006, which is too small to be resolved here."]}, "run_times": {"this_property": ["r²SCAN+SOC single point with band energies (32 atoms, 3×3×3 k-mesh, with a search for the band edges over many further k-points): 3.6 min on 16 vCPUs (AMD EPYC)."]}}